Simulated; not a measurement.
{"formula": "SrIn2Si2O8", "space_group": "P2_1/c", "property": "refractive index and optical absorption", "method": {"name": "r²SCAN by independent particles, moved to HSE06's gap, without excitons, local fields, phonons or spin–orbit coupling", "program": "dft", "known_error": "In our tests on 54 crystals with direct gaps over 1.2 eV, it missed the refractive index measured below the gap by 3% on average, while Abbe numbers were about a quarter too high, and absorption near the edge was often only half the measured."}, "notes": ["The remaining notes are on the crystal's structure and ground state.", "The gap in r²SCAN is typically 20 to 30% too narrow, by our tests."], "structure": {"cell": {"a": 8.53, "b": 9.529, "c": 9.653, "beta": 93.48}, "sites": [["Sr", "4e", 0.251, 0.071, 0.0914], ["In", "4e", 0.0787, 0.6651, 0.0334], ["In", "4e", 0.4154, 0.0573, 0.7037], ["Si", "4e", 0.0472, 0.1051, 0.7477], ["Si", "4e", 0.4783, 0.7081, 0.0784], ["O", "4e", 0.037, 0.0157, 0.3541], ["O", "4e", 0.0647, 0.6376, 0.6256], ["O", "4e", 0.0576, 0.2373, 0.6401], ["O", "4e", 0.2176, 0.0587, 0.817], ["O", "4e", 0.3136, 0.617, 0.0516], ["O", "4e", 0.4199, 0.2115, 0.5579], ["O", "4e", 0.4461, 0.6314, 0.6236], ["O", "4e", 0.4319, 0.1136, 0.3003]], "relaxed_in": "r²SCAN", "starting_structure": "a calculated one from the Open Quantum Materials Database"}, "values": {"refractive_index_at_long_wavelengths": 1.66, "electronic_permittivity": 2.75, "refractive_index_at_589_nm": 1.68, "refractive_index_at_589_nm_by_polarisation": {"at 43° from c": 1.67, "at 47° from a": 1.68, "along b": 1.69}, "birefringence_at_long_wavelengths": 0.022, "birefringence_at_589_nm": 0.023, "abbe_number": 48, "onset_of_direct_absorption_at_1_per_μm_eV": 5.35, "onset_above_band_gap_eV": 0.94, "onset_of_direct_absorption_at_10_per_μm_eV": 5.88, "direct_absorption_at_589_nm_per_μm": 0, "efficiency_of_an_ideal_solar_cell_0.5_μm_thick_by_direct_absorption_percent": 0.0}, "ground_state": {"method": "r²SCAN", "program": "dft", "energy_above_hull_meV_per_atom": 72, "magnetic_order": "none"}, "notes_on_the_results": {"notes": ["Every transition is moved up by 1.17 eV, which makes the least direct gap 4.42 eV, as in HSE06. That is also its band gap, to within 0.02 eV.", "The transition across r²SCAN's least direct gap, at Γ, is forbidden or nearly so: its Kane energy 2|p|²/m is under 0.01 eV. The first transition at that point whose mean Kane energy is 1 eV or more lies 1.21 eV higher.", "Direct absorption that is under 1 per μm, but can still matter in a thick piece, begins at the least direct gap of 4.42 eV.", "Some polarisation reaches 1 per μm at 5.24 eV, and at 5.48 eV all of them do, a spread of 0.25 eV. The first polarisation lies along b and the last at 9° from a, 90° apart.", "Up to 11 eV, the mean ε₂, smoothed by 0.1 eV, has a peak of 1.6 at 7.3 eV.", "The onsets share the error of HSE06's gap. In our tests on crystals other than halides to which it gave 4 to 6 eV, HSE06 missed 14 measured band gaps by 0.4 eV on average, nearly always too narrow, and 28 edges of absorption by as much, either way."]}, "run_times": {"this_property": ["HSE06 single point with band energies (52 atoms, 8 k-points, bands at 4 k-points): 69 s on 32 vCPUs (Intel Xeon).", "r²SCAN single point with independent-particle optics (52 atoms, 24 k-points, 367 bands, k·p interpolation between the k-points): 2.7 min on 16 vCPUs (Intel Xeon).", "r²SCAN single point with independent-particle optics (52 atoms, 24 k-points, 1 k-point for the optics, 103 empty bands): 46 s on 16 vCPUs (Intel Xeon).", "Together these used 92 vCPU-minutes."]}}